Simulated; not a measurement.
{"formula": "NpP2O6F2", "space_group": "C2/m", "property": "refractive index and optical absorption", "method": {"name": "r²SCAN+rVV10 by independent particles, moved to HSE06's gap, without excitons, local fields, phonons or spin–orbit coupling", "program": "dft", "known_error": "We have no test on magnets, and in our tests on 54 other crystals with direct gaps over 1.2 eV, it missed the refractive index measured below the gap by 3% on average."}, "notes": ["Spin–orbit coupling, which is left out, splits a partly filled f shell, and may change the gap and this spectrum markedly.", "The onsets share the error of HSE06's gap. We have no test on such magnets, and in our tests on four magnetic dioxides of actinides HSE06 missed the measured gap by 0.3 eV on average.", "The remaining notes are on the crystal's structure and ground state.", "A partly filled 5f shell has several states in r²SCAN, and a calculation can end in one that is up to 0.1 eV per atom above the lowest, with another gap and another ranking of the magnetic orders. An order of the 5f electrons can distort a crystal far more here than it really does: in our tests it strained a cubic one by 3.5%.", "The ground state's moments on neptunium are the spins alone, without the orbital moments that spin–orbit coupling brings. The real moments on neptunium, and their order, may be quite different, or they may vanish.", "r²SCAN puts the filled 5f levels of neptunium too high and the empty ones too low, so the real gap may be much wider than r²SCAN's, as it was by 1.5 to 2 eV in our tests of three dioxides.", "With spin–orbit coupling a gap in r²SCAN+rVV10 is usually too narrow, so it needn't be nearer the real one than the gap without.", "r²SCAN+rVV10 can choose the wrong magnetic order, or give one to a crystal that really has none."], "caution": "Some of these results are doubtful; see the notes after them.", "structure": {"cell": {"a": 9.867, "b": 5.745, "c": 5.333, "beta": 90.56}, "sites": [["Np", "2a", 0, 0, 0], ["P", "4i", 0.3259, 0, 0.3003], ["O", "4i", 0.173, 0, 0.2721], ["O", "8j", 0.1092, 0.2795, 0.7955], ["F", "4i", 0.3523, 0, 0.5881]], "relaxed_in": "r²SCAN+rVV10", "starting_structure": "a calculated one, made by putting other elements into a structure from the Materials Project or the Crystallography Open Database and relaxing it with the learned potential PET-OMat"}, "values": {"refractive_index_at_long_wavelengths": 1.64, "electronic_permittivity": 2.7, "refractive_index_at_589_nm": 1.66, "refractive_index_at_589_nm_by_polarisation": {"along c": 1.6, "at 10° from a": 1.69, "at 10° from b": 1.69}, "birefringence_at_long_wavelengths": 0.082, "birefringence_at_589_nm": 0.091, "abbe_number": 49, "onset_of_direct_absorption_at_1_per_μm_eV": 3.86, "onset_above_band_gap_eV": 0.2, "onset_of_direct_absorption_at_10_per_μm_eV": 5.57, "direct_absorption_at_589_nm_per_μm": 0, "efficiency_of_an_ideal_solar_cell_0.5_μm_thick_by_direct_absorption_percent": 0.1}, "ground_state": {"method": "r²SCAN+rVV10", "program": "dft", "energy_above_hull_meV_per_atom": 0, "magnetic_order": "antiferromagnetic"}, "notes_on_the_results": {"notes": ["Every transition is moved up by 2.00 eV, which makes the least direct gap 3.75 eV, as in HSE06. The band gap in HSE06 is 3.66 eV, and without phonons nothing is absorbed between the two.", "The transition across r²SCAN+rVV10's least direct gap is forbidden or nearly so: its Kane energy 2|p|²/m is under 0.01 eV. No transition at that point up to 3.0 eV higher has a mean Kane energy of 1 eV.", "Some polarisation reaches 1 per μm at 3.85 eV, but from 4.50 to 5.40 eV none does, and only at 5.60 eV do they all. The first polarisation lies along a and the last at 8° from c, 80° apart. In between, the strongest absorption falls back to 0.00 per μm, at 4.68 eV.", "Up to 11 eV, the mean ε₂, smoothed by 0.1 eV, has peaks of 0.28 at 4.1 eV, 0.49 at 5.6 eV, 1.8 at 8.1 eV and 2.1 at 10.3 eV.", "The shift exceeds the gap that it corrects, so the strength of the absorption near the edge is uncertain. Where that absorption is strong, the index is uncertain too, even at long wavelengths. In a magnet one shift for all transitions is crude, and those within an ion's own shell, which colour many such crystals, are missing. Local fields would lower the index and the absorption most for light polarised perpendicular to its layers. In our tests on four layered semiconductors, that index less the one within the layers was 0.2 to 0.6 too high, so a large birefringence may be half the real one, and a small one many times too small or of the wrong sign. With Np, spin–orbit coupling could lower the edge by anything from almost nothing to about 1.2 eV, and no value from this spectrum is corrected for that. If p, d or f levels of Np form a band edge, spin–orbit coupling mixes them, which can brighten a weak or forbidden transition, though not one that parity forbids, and can shrink the spread between polarisations. r²SCAN+rVV10 misplaces the f levels of Np, so the transitions from or to them are unreliable.", "A weaker band lies below the main absorption, and the onset at 1 per μm may be either's.", "The remaining notes are on the crystal's structure and ground state.", "The crystal's relaxation began in space group P-3m1 with 11 atoms in the primitive cell, and didn't keep that symmetry."]}, "run_times": {"this_property": ["HSE06 single point with band energies, 2 runs (22 atoms, 30 k-points, bands at 6 k-points, spin-polarised): 6.1 to 6.5 min each on 16 vCPUs (AMD EPYC).", "PBEsol+U single point, 3 runs (22 atoms, 9 k-points, spin-polarised): 8 to 35 s each on 4 vCPUs (AMD EPYC), summing to 60 s.", "PBEsol+U search for the lowest filling of the orbitals (22 atoms, 9 k-points, spin-polarised, light settings): 85 s on 4 vCPUs (AMD EPYC).", "r²SCAN+rVV10 single point with independent-particle optics, 2 runs (22 atoms, 128 k-points, spin-polarised): 2.4 min (1 k-point for the optics, 56 empty bands) and 13 min (90 empty bands, k·p interpolation between the k-points) on 16 vCPUs (AMD EPYC).", "Together these used 7.5 vCPU-hours."]}}